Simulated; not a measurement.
{"fragment": "CH2CHCH", "formula": "C3H4", "face": "δ-Ni₂Si(100)", "about": "Part of a network of reactions for the thermal atomic layer deposition of Ni2Si on itself. The slab was cut from the crystal at rev-vdW-DF2's lattice (a = 5.016, b = 3.715, c = 7.040 Å), and is 6.9 Å thick, with its lowest 44% of atoms held and Ni outermost. In rev-vdW-DF2 it had the lowest surface energy, by only 1 to 3%, of 57 endings of 9 low-index faces that aren't polar, each in its smallest cell, at chemical potentials midway between those of the film's equilibria with its two neighbouring solids. In rev-vdW-DF2's tests of this slab with Cl, CO and an adatom, a finer k-mesh than the energies' moved an energy of adsorption by up to 0.007 eV (0.5%), a wider cell (where the site was the same) by 0.009 eV (0.7%), and more held layers by 0.07 eV (5.0%), where the percentages are of those energies' mean size. The film is taken to be this form of the crystal, though it may grow in another, or be amorphous.", "method": "Plane-wave PAW DFT. rev-vdW-DF2 made the structures and vibrations, from starts that learned potentials proposed, and r²SCAN+rVV10, optB88-vdW and RPBE are single points on those structures. optB88-vdW is close kin to rev-vdW-DF2, so their agreement shows little, and RPBE has no dispersion, so it binds large fragments too weakly. A star marks what is adsorbed. Each fragment is alone in its cell on a clean face, where a film that grows is crowded and rough. Energies are electronic, with no zero-point energy unless they say so. The slab is Ni48Si24, with its lowest 32 atoms held, in a cell of 1.05 nm² by 22.5 Å, with a dipole correction. Its k-mesh is 2×2 shifted for structures and 3×3 for energies, which are extrapolated from a Gaussian smearing of 0.2 eV. Each energy had a search for lower electronic states. rev-vdW-DF2's also tested for a magnet, and the other methods have spin only where it found one. Free molecules and solids were relaxed in rev-vdW-DF2 too, in cells and meshes of their own, and each method has one cutoff for them and the slab. Atoms count as bonded within 1.22 times the sum of their covalent radii plus 0.1 Å, and hollows of different stacking aren't told apart. Wavenumbers are with the slab held still, so by the reduced mass the stretch of a bond to one of its atoms is too low, by up to about half where that atom is much the lighter.", "search": "The learned potential PET-MAD relaxed 112 starts, which were made by docking it at random sites. It then tried 64 changes to the lowest. Another learned potential relaxed 144 more starts. DFT relaxed 5 of the proposed structures.", "known_errors": ["Against 9 binding energies of H, O and small molecules on Ru, Rh and Ir, derived from measurements, the mean absolute error was 0.33 eV (29% of the mean size) in rev-vdW-DF2, 0.49 (43%) in r²SCAN+rVV10, 0.33 (29%) in optB88-vdW and 0.29 (25%) in RPBE. In rev-vdW-DF2, all of them were too strong. RPBE's error is mostly that of NH₃ and two alkanes, which it binds too weakly or not at all. In rev-vdW-DF2, 7 differences between them of over 0.2 eV (0.61 on average) were 25% off, and 100% had the right sign. So rev-vdW-DF2 missed our pass mark (0.2 eV and 25%, with differences under 50% off and 85% right in sign). Trends between faces are barely tested. No measured case had a halogen, a precursor or a large ligand, or was on Mo or a compound.", "A random 75 early fragments were searched again, about three times as hard and from another seed. In rev-vdW-DF2 that found a state over 0.1 eV lower (3% of a mean formation energy) in 6 of them, by at most 0.8 eV. The larger ones among them had had about 50 to 65 starts on PET-MAD, where later ones have 112."], "first_starts_that_became_something_else_on_PET-MAD": {"cyclo[CH2CHCH]*": 1}, "formation_energy_eV": {"reaction": "3 CH4(g) → CH2CHCH* + 4 H2(g)", "rev-vdW-DF2": 2.85, "r²SCAN+rVV10": 3.05, "optB88-vdW": 2.86, "RPBE": 3.85, "range": "1.00 eV, 32% of their mean size (0.20 eV without RPBE)", "signs": "agree"}, "in_rev-vdW-DF2": {"bonded": "C to 1 Ni and 1 Si; C to 1 Ni (×2)", "bonds_to_the_slab_Å": {"C1–Si(s)": [1.86], "C1–Ni(s)": [2.08], "C3–Ni(s)": [2.0], "C5–Ni(s)": [2.13]}, "own_bonds_Å": {"C1–H2": 1.1, "C1–C3": 1.44, "C3–H4": 1.1, "C3–C5": 1.4, "C5–H6": 1.09, "C5–H7": 1.09}, "bader_charge_e": -0.81, "bader_charges_e": {"C1": -0.81, "H2": 0.05, "C3": -0.07, "H4": 0.05, "C5": -0.12, "H6": 0.05, "H7": 0.05}, "work_function_eV": {"clean": 4.95, "with_it": 4.59}, "d_band_centre_of_the_bonded_atoms_when_clean_eV": -1.33, "largest_move_of_a_slab_atom_Å": 0.23, "wavenumbers_cm-1": "97 179 214 295 407 488 610 702 752 874 915 946 1132 1172 1206 1380 1460 3004 3016 3038 3129", "poses_and_their_eV_above_it_on_the_structures_mesh": [["C to 1 Ni and 1 Si; C to 1 Ni (×2)", 0.0], ["C to 2 Ni; C to 1 Ni (×2)", 0.03], ["C to 1 Ni and 1 Si; C to 1 Ni (×2)", 0.06], ["C to 2 Ni and 1 Si; C to 1 Ni; C to 1 Ni and 1 Si", 0.07], ["C to 1 Ni and 1 Si; C to 1 Ni (×2)", 0.11]], "structure_Å": "C1 0.00 0.00 1.12; H2 -0.80 0.64 1.51; C3 1.26 0.02 1.80; H4 1.93 -0.85 1.76; C5 1.78 1.25 2.25; H6 1.11 2.08 2.49; H7 2.79 1.31 2.65; Si(s) -0.22 -0.69 -0.59; Ni(s) 1.45 1.14 0.15"}, "run_times": ["a search for a fragment's poses with the learned potential PET-MAD (79 atoms): 329 s on 16 vCPUs (AMD EPYC).", "relaxations with a learned potential, and not DFT (79 atoms): 25 s on one shared H100.", "rev-vdW-DF2 relaxation of a slab, 6 runs (72 to 79 atoms): 23 to 114 s each on 16 vCPUs (AMD EPYC).", "rev-vdW-DF2 single point on a slab, with a search for lower electronic states, 4 runs (72 to 79 atoms): 21 to 200 s each on 16 vCPUs (AMD EPYC).", "r²SCAN+rVV10 single point on a slab, with a search for lower electronic states, 2 runs (72 to 79 atoms): 89 to 186 s each on 16 vCPUs (AMD EPYC).", "optB88-vdW single point on a slab, with a search for lower electronic states, 2 runs (72 to 79 atoms): 32 to 64 s each on 16 vCPUs (AMD EPYC).", "RPBE single point on a slab, with a search for lower electronic states, 2 runs (72 to 79 atoms): 26 to 37 s each on 16 vCPUs (AMD EPYC).", "rev-vdW-DF2 force constants of an adsorbate by finite differences in the DFT code, 2 runs (79 atoms): 221 to 409 s each on 16 vCPUs (AMD EPYC)."]}